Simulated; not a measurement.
{"formula": "Ba8Ni2Cu", "space_group": "C2/m", "property": "plasma frequency and Fermi velocity", "method": {"name": "r²SCAN", "program": "The DFT code and BoltzTraP2 26.3.1", "known_error": "In our tests on 28 metals, its plasma frequencies missed the measured ones by 13% in the median and were mostly too high, most of all in the magnets Fe and FeSn, at 1.7 and 2.6 times the measured."}, "notes": ["BoltzTraP2 interpolated the bands from 865 irreducible k-points. The sums over the Fermi surface are at 300 K, without spin–orbit coupling. The plasma frequency is Drude's, unscreened. All electrons are taken to have one mean free path λ, which isn't calculated. Correlations that make electrons heavier are left out.", "These are the figures of the magnetic order that is given, and can change much with that order."], "caution": "The crystal's structure or ground state is in some doubt; see the notes after the results.", "structure": {"cell": {"a": 14.183, "b": 10.999, "c": 6.751, "beta": 91.65}, "sites": [["Ba", "4i", 0.1774, 0, 0.7356], ["Ba", "4i", 0.3955, 0, 0.2567], ["Ba", "8j", 0.1108, 0.2267, 0.2363], ["Ni", "4i", 0.3886, 0, 0.758], ["Cu", "2a", 0, 0, 0]], "relaxed_in": "r²SCAN", "starting_structure": "a calculated one from the Alexandria database"}, "values": {"plasma_frequency_eV": 1.76, "rms_fermi_velocity_1e5_m_per_s": 2.97, "resistivity_times_mean_free_path_1e-16_ohm_m2": 49.5, "lowest_plasma_frequency_eV": 1.67, "highest_plasma_frequency_eV": 1.88, "resistivity_times_mean_free_path_along_best_axis_1e-16_ohm_m2": 44.4, "resistivity_times_mean_free_path_along_worst_axis_1e-16_ohm_m2": 53.0, "spin_polarisation_of_current_percent": -8}, "ground_state": {"method": "r²SCAN", "program": "dft", "energy_above_hull_meV_per_atom": 104, "magnetic_order": "ferromagnetic", "kind_of_order_is_decided_in_this_method": false}, "notes_on_the_results": {"notes": ["The plasma frequency is 1.88 eV at 25° from the normal to the ab plane, 1.73 along [10−1] and 1.67 along b, with a root mean square of 1.76.", "The resistivity times λ is 44.4 × 10⁻¹⁶ Ω m² at 29° from the normal to the ab plane, 52.0 at 3° from [10−1] and 53.0 along b, with a harmonic mean of 49.5.", "The mean plasma frequency is 1.20 eV for the majority spin and 1.29 eV for the minority spin, which add in squares. In these sums the two spins have 0.33 and 0.32 states per eV and atom, with root-mean-square velocities of 2.82 and 3.12 × 10⁵ m/s. With one relaxation time, the current's spin polarisation is 8%, in favour of the minority spin.", "The remaining notes are on the crystal's structure and ground state.", "The magnetic order is undecided, since no order with opposed spins was tried. DFT often gives a metal weak moments that the real one lacks, so this one's may not be real."]}, "run_times": {"this_property": ["r²SCAN single point with band energies, 8 runs (11 atoms, 192 k-points, spin-polarised): from 67 s (bands at 129 k-points) to 4.5 min (bands at 320 k-points) on 16 vCPUs, summing to 24 min.", "BoltzTraP2, band interpolation and Boltzmann transport, 4 runs (11 atoms, 13 bands): from 4 s (44 irreducible k-points) to 6 s (865 irreducible k-points) on 4 vCPUs (AMD EPYC), summing to 19 s.", "Together these used 6.4 vCPU-hours."]}}